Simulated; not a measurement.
{"formula": "Hf3Cu4Si6", "space_group": "I4/mmm", "property": "electric field gradients and quadrupole couplings", "method": {"name": "r²SCAN", "program": "dft", "known_error": "In our tests on 74 crystals, 83 quadrupole couplings of various elements lay typically 10% from the measured ones, and within 25% four times in five, though small ones can be far off."}, "notes": ["The gradients are for atoms at rest. Vzz is the tensor's principal value of largest size. A coupling is the size of eQVzz/h, for the isotope's tabulated quadrupole moment Q (Stone, IAEA, INDC(NDS)-0833, 2021). A site's number counts its element's sites in the structure's order.", "Spin–orbit coupling is left out, which can move the gradients at and beside Hf. In our tests it moved some heavy elements' by next to nothing, and Bi's in Bi₂Se₃ by over half."], "caution": "Some of these results are doubtful; see the notes after them.", "values": {"sites": {"Hf1": {"Vzz_1e21_V_per_m2": 6.55, "asymmetry": 0.0, "isotope": "177Hf", "quadrupole_coupling_size_MHz": 534, "highest_NQR_line_MHz": 114}, "Hf2": {"Vzz_1e21_V_per_m2": 0.46, "asymmetry": 0.0, "isotope": "177Hf", "quadrupole_coupling_size_MHz": 37.6, "highest_NQR_line_MHz": 8.05}, "Cu": {"Vzz_1e21_V_per_m2": -1.09, "asymmetry": 0.53, "Vzz_axis": "at right angles to c", "isotope": "63Cu", "quadrupole_coupling_size_MHz": 5.82, "highest_NQR_line_MHz": 3.04}, "Si1": {"Vzz_1e21_V_per_m2": -4.39, "asymmetry": 0.0}, "Si2": {"Vzz_1e21_V_per_m2": 3.92, "asymmetry": 0.0}, "Si3": {"Vzz_1e21_V_per_m2": 1.19, "asymmetry": 0.0}}}, "structure": {"cell": {"a": 3.683, "c": 27.997}, "sites": [["Hf", "2a", 0, 0, 0], ["Hf", "4e", 0, 0, 0.3248], ["Cu", "8g", 0, 0.5, 0.0907], ["Si", "4d", 0, 0.5, 0.25], ["Si", "4e", 0, 0, 0.1466], ["Si", "4e", 0, 0, 0.4592]], "relaxed_in": "r²SCAN", "starting_structure": "a calculated one, made by putting other elements into a structure from the Materials Project or the Crystallography Open Database and relaxing it with the learned potential PET-OMat"}, "ground_state": {"method": "r²SCAN", "program": "dft", "energy_above_hull_meV_per_atom": 0, "magnetic_order": "none"}, "notes_on_the_results": {"notes": ["At Cu, a coarser mesh of k-points changes the gradient by 8%.", "By Löwdin's projections, Cu's d orbitals hold 9.68 electrons, and dxy + dx²−y² − (dxz + dyz)/2 − dz² is −0.03, with z along the axis of Vzz. These counts move charge from anions to cations, so they compare only between sites with like neighbours, and to about 0.03 electron. A positive imbalance makes Vzz more positive, but uneven p orbitals, which aren't counted, often outweigh it.", "At Hf1, Hf2, Si1, Si2 and Si3, a coarser mesh of k-points may change the gradient by up to a quarter, or by 0.04 × 10²¹ V/m² where it is small."]}, "run_times": {"this_property": ["r²SCAN single point with electric field gradients (13 atoms, 1,152 k-points): 17 s on 16 vCPUs (AMD EPYC).", "r²SCAN single point with electric field gradients (13 atoms, 484 k-points): 28 s on 4 vCPUs (AMD EPYC).", "r²SCAN single point (13 atoms, 484 k-points): 45 s on 4 vCPUs (AMD EPYC).", "Together these used 9.4 vCPU-minutes."]}}